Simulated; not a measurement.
{"formula": "TaAl3", "space_group": "I4/mmm", "property": "relaxed structure and ground state", "method": {"name": "PBE0", "program": "dft", "in_general": "The crystal is relaxed with density functional theory in a plane-wave PAW code, using PBE0, a hybrid functional with a quarter of exact exchange, with spin. DFT starts from a learned potential's guess (PET-MAD or PET-OMat) where that lies near the starting structure, and from the starting structure too where the guess goes far. A few collinear magnetic orders are tried wherever a moment survives, and the relaxation keeps the starting symmetry unless such an order lowers it. All this is at 0 K, for perfectly ordered crystals, without zero-point energy, spin–orbit coupling, a Hubbard U or long-range dispersion forces. Here r²SCAN relaxes each crystal first and searches its magnetic orders. PBE0 then relaxes it again on a coarser k-mesh, and its energy is corrected to the usual mesh by the change that r²SCAN shows between the two. In HSE06, where we tested it, that leaves an error of about 2 meV per atom in an insulator, and up to 20 in a metal. Where both functionals give a crystal no moments and a gap of over 0.15 eV, and r²SCAN shows that the coarser mesh displaces its structure, that is corrected in the same way."}, "notes": ["PBE0 began from r²SCAN's result, and ran on a coarser k-mesh. Its energy is corrected to the usual mesh by the change that r²SCAN shows between the two, which in a metal leaves it uncertain by 5 to 20 meV per atom."], "values": {"volume_Å3_per_atom": 15.66, "density_g_per_cm3": 6.94, "formation_energy_eV_per_atom": -0.437, "band_gap_eV": 0.0, "magnetic_order": "none"}, "structure": {"cell": {"a": 3.833, "c": 8.526}, "sites": [["Ta", "2a", 0, 0, 0], ["Al", "2b", 0, 0, 0.5], ["Al", "4d", 0, 0.5, 0.25]], "relaxed_in": "PBE0", "starting_structure": "a measured one from the Crystallography Open Database", "before_relaxation": {"space_group": "I4/mmm", "cell": {"a": 3.841, "c": 8.54}, "sites": [["Ta", "2a", 0, 0, 0], ["Al", "2b", 0, 0, 0.5], ["Al", "4d", 0, 0.5, 0.25]]}}, "measured": ["Measured at an unlisted temperature: a = 3.841 Å and c = 8.540 Å (Condron et al., Inorganic Chemistry, 2003; COD 4312726). The relaxed volume is 0.6% smaller."], "notes_on_the_results": {"notes": ["Relaxed TaAl₃: space group I4/mmm, 4 atoms in the primitive cell, 15.66 Å³ per atom, 6.94 g/cm³", "Neighbours: Ta has 12 Al (4 at 2.71 and 8 at 2.87 Å) [cuboctahedron]. Al1 has 4 Ta at 2.71 Å and 8 Al at 2.87 Å [cuboctahedron]. Al2 has 8 Al (4 at 2.71 and 4 at 2.87 Å) and 4 Ta at 2.87 Å [cuboctahedron]. The shortest Ta–Ta distance is 3.83 Å.", "Formation energy: −0.437 eV per atom, from bcc Ta (space group Im-3m) and fcc Al (space group Fm-3m).", "Magnetism: no moments. No lower state with moments came from a search in r²SCAN, or from a start with high spins in PBE0.", "r²SCAN had relaxed the crystal to 15.64 Å³ per atom.", "Band gap (PBE0): none, so it is a metal."]}, "run_times": {"this_calculation": ["r²SCAN single point, 5 runs (4 atoms): from 3 s (512 k-points, spin-polarised, light settings) to 5 s (3,456 k-points) on 4 vCPUs, summing to 20 s.", "r²SCAN relaxation, 2 runs (4 atoms, 5 steps): 5 s (600 k-points) and 10 s (3,456 k-points) on 4 vCPUs (AMD EPYC).", "PBE0 single point, 3 runs (4 atoms, 432 k-points): from 26 s to 37 s (spin-polarised) on 16 vCPUs, summing to 96 s.", "PBE0 relaxation (4 atoms, 432 k-points, 4 steps): 50 s on 16 vCPUs (AMD EPYC).", "Together these used 41 vCPU-minutes."]}}